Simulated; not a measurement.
{"series": "The ions of M(vtms)(CO)4, in the gas", "what_changes": "the central atom, M", "about": "These values are gathered from the members' own records, and the series may have further members that aren't given here. A pair of members is compared in the methods that have both. The methods disagree on it if two put it in opposite orders, each by more than any stated margin, and it's otherwise too close to tell if one is within that margin. Signs are counted likewise. A percentage is null where the mean size is within the margin. Agreement between methods doesn't show that they're right.", "quantities": [{"quantity": "the vertical ionisation energy, in eV", "methods_and_checks": ["Single points in PySCF, in a triple-zeta basis with diffuse functions (quadruple zeta for CCSD(T)), on ωB97X-D3(BJ) structures, with a shared spin–orbit shift and, unless the value is vertical, zero-point energy. A member may never have been made. The check that follows covers only the members that are marked as within it. On 24 measured vertical ionisation energies of transition metals' compounds (d⁰ and d¹⁰ halides and oxides, metallocenes and two carbonyls), ωB97M-V is off by a mean of 0.22 eV (2.3%), which passes the limit of 5% that was set beforehand, as do its trends."], "members": [{"member": "Mo(vtms)(CO)4", "note": "Mo(vtms)(CO)4 keeps 1 imaginary mode, of up to 189i cm⁻¹, which pushing the atoms that way didn't remove.", "ωB97M-V": 7.41, "PBE0-D3(BJ)": 7.63, "r²SCAN-D4": 7.71, "B2GP-PLYP-D3(BJ)": 7.8}, {"member": "W(vtms)(CO)4", "note": "W(vtms)(CO)4 has 1 further W–H contact at a bonding distance (2.14 Å).", "ωB97M-V": 7.29, "PBE0-D3(BJ)": 7.51, "r²SCAN-D4": 7.56, "B2GP-PLYP-D3(BJ)": 7.62}, {"member": "Ru(vtms)(CO)4", "ωB97M-V": 7.97, "PBE0-D3(BJ)": 8.02, "r²SCAN-D4": 8.03, "B2GP-PLYP-D3(BJ)": 8.31}], "agreement": {"margin": 0.05, "all methods": {"on_each_member's_sign": {"agree": 3, "disagree": 0}, "on_each_pair's_order": {"agree": 3, "disagree": 0}}, "PBE0-D3(BJ) against ωB97M-V": {"on_each_member's_sign": {"agree": 3, "disagree": 0}, "on_each_pair's_order": {"agree": 3, "disagree": 0}, "mean_difference": 0.163, "mean_absolute_difference_as_percent_of_the_mean_size": 2.2, "mean_absolute_difference_in_changes_between_members_as_percent_of_their_mean_size": 25.0}, "r²SCAN-D4 against ωB97M-V": {"on_each_member's_sign": {"agree": 3, "disagree": 0}, "on_each_pair's_order": {"agree": 3, "disagree": 0}, "mean_difference": 0.21, "mean_absolute_difference_as_percent_of_the_mean_size": 2.8, "mean_absolute_difference_in_changes_between_members_as_percent_of_their_mean_size": 35.3}, "B2GP-PLYP-D3(BJ) against ωB97M-V": {"on_each_member's_sign": {"agree": 3, "disagree": 0}, "on_each_pair's_order": {"agree": 3, "disagree": 0}, "mean_difference": 0.353, "mean_absolute_difference_as_percent_of_the_mean_size": 4.7, "mean_absolute_difference_in_changes_between_members_as_percent_of_their_mean_size": 8.8}}}, {"quantity": "the adiabatic ionisation energy, in eV", "methods_and_checks": ["Single points in PySCF, in a triple-zeta basis with diffuse functions (quadruple zeta for CCSD(T)), on ωB97X-D3(BJ) structures, with a shared spin–orbit shift and, unless the value is vertical, zero-point energy. A member may never have been made. Each ion has the lowest form that any start reached. Other isomers weren't searched for, and may lie lower. The check that follows covers only the members that are marked as within it. On 23 measured adiabatic ionisation energies of transition metals' compounds (small oxides, carbonyls, Cp compounds and three monofluorides), ωB97M-V is off by a mean of 0.22 eV (2.9%), which passes the limit of 5% that was set beforehand, as do its trends."], "members": [{"member": "Mo(vtms)(CO)4", "note": "ωB97M-V lies 0.33 eV outside the other functionals' range for this value, so the main value is unsure. In smaller compounds of transition metals where it did so, CCSD(T) usually lay towards the others. Its own record has more doubts.", "ωB97M-V": 7.04, "PBE0-D3(BJ)": 7.37, "r²SCAN-D4": 7.51, "B2GP-PLYP-D3(BJ)": 7.56}, {"member": "W(vtms)(CO)4", "note": "W(vtms)(CO)4 has 1 further W–H contact at a bonding distance (2.14 Å).", "ωB97M-V": 7.01, "PBE0-D3(BJ)": 7.28, "r²SCAN-D4": 7.41, "B2GP-PLYP-D3(BJ)": 7.4}, {"member": "Ru(vtms)(CO)4", "ωB97M-V": 7.13, "PBE0-D3(BJ)": 7.24, "r²SCAN-D4": 7.38, "B2GP-PLYP-D3(BJ)": 7.52}], "agreement": {"margin": 0.05, "all methods": {"on_each_member's_sign": {"agree": 3, "disagree": 0}, "on_each_pair's_order": {"agree": 0, "disagree": 1, "too_close_to_tell": 2}}, "PBE0-D3(BJ) against ωB97M-V": {"on_each_member's_sign": {"agree": 3, "disagree": 0}, "on_each_pair's_order": {"agree": 0, "disagree": 1, "too_close_to_tell": 2}, "mean_difference": 0.237, "mean_absolute_difference_as_percent_of_the_mean_size": 3.4, "mean_absolute_difference_in_changes_between_members_as_percent_of_their_mean_size": 183.3}, "r²SCAN-D4 against ωB97M-V": {"on_each_member's_sign": {"agree": 3, "disagree": 0}, "on_each_pair's_order": {"agree": 0, "disagree": 1, "too_close_to_tell": 2}, "mean_difference": 0.373, "mean_absolute_difference_as_percent_of_the_mean_size": 5.3, "mean_absolute_difference_in_changes_between_members_as_percent_of_their_mean_size": 183.3}, "B2GP-PLYP-D3(BJ) against ωB97M-V": {"on_each_member's_sign": {"agree": 3, "disagree": 0}, "on_each_pair's_order": {"agree": 1, "disagree": 0, "too_close_to_tell": 2}, "mean_difference": 0.433, "mean_absolute_difference_as_percent_of_the_mean_size": 6.1, "mean_absolute_difference_in_changes_between_members_as_percent_of_their_mean_size": 108.3}}}, {"quantity": "the adiabatic electron affinity, in eV", "methods_and_checks": ["Single points in PySCF, in a triple-zeta basis with diffuse functions (quadruple zeta for CCSD(T)), on ωB97X-D3(BJ) structures, with a shared spin–orbit shift and, unless the value is vertical, zero-point energy. A member may never have been made. Each ion has the lowest form that any start reached. Other isomers weren't searched for, and may lie lower. The check that follows covers only the members that are marked as within it. On 36 measured adiabatic electron affinities of transition metals' compounds (mostly oxides and carbonyls, with only two halides), ωB97M-V is off by a mean of 0.20 eV (9.8%), which passes the limit of 12% that was set beforehand, as do its trends."], "members": [{"member": "Mo(vtms)(CO)4", "note": "Mo(vtms)(CO)4 keeps 1 imaginary mode, of up to 189i cm⁻¹, which pushing the atoms that way didn't remove.", "ωB97M-V": 1.41, "PBE0-D3(BJ)": 1.63, "r²SCAN-D4": 1.74, "B2GP-PLYP-D3(BJ)": 1.54}, {"member": "W(vtms)(CO)4", "note": "W(vtms)(CO)4 has 1 further W–H contact at a bonding distance (2.14 Å). W(vtms)(CO)4⁻ has 1 stretched or broken W–H bond (3.47 Å). So this value isn't comparable with an intact ion's.", "ωB97M-V": 1.5, "PBE0-D3(BJ)": 1.71, "r²SCAN-D4": 1.82, "B2GP-PLYP-D3(BJ)": 1.61}, {"member": "Ru(vtms)(CO)4", "ωB97M-V": 0.62, "PBE0-D3(BJ)": 0.84, "r²SCAN-D4": 1.03, "B2GP-PLYP-D3(BJ)": 0.78}], "agreement": {"margin": 0.05, "all methods": {"on_each_member's_sign": {"agree": 3, "disagree": 0}, "on_each_pair's_order": {"agree": 3, "disagree": 0}}, "PBE0-D3(BJ) against ωB97M-V": {"on_each_member's_sign": {"agree": 3, "disagree": 0}, "on_each_pair's_order": {"agree": 3, "disagree": 0}, "mean_difference": 0.217, "mean_absolute_difference_as_percent_of_the_mean_size": 18.4, "mean_absolute_difference_in_changes_between_members_as_percent_of_their_mean_size": 1.1}, "r²SCAN-D4 against ωB97M-V": {"on_each_member's_sign": {"agree": 3, "disagree": 0}, "on_each_pair's_order": {"agree": 3, "disagree": 0}, "mean_difference": 0.353, "mean_absolute_difference_as_percent_of_the_mean_size": 30.0, "mean_absolute_difference_in_changes_between_members_as_percent_of_their_mean_size": 10.2}, "B2GP-PLYP-D3(BJ) against ωB97M-V": {"on_each_member's_sign": {"agree": 3, "disagree": 0}, "on_each_pair's_order": {"agree": 3, "disagree": 0}, "mean_difference": 0.133, "mean_absolute_difference_as_percent_of_the_mean_size": 11.3, "mean_absolute_difference_in_changes_between_members_as_percent_of_their_mean_size": 5.7}}}, {"quantity": "the peak of the total cross section for ionisation by electrons, in Å²", "methods_and_checks": ["The binary-encounter-Bethe (BEB) model, on PySCF's Hartree–Fock orbitals with its threshold moved to DFT's ionisation energy, or on G₀W₀'s levels from ωB97X-D3(BJ). Both have core potentials beyond Ne. On 1 measured peak cross section of a transition metal's compound, BEB on Hartree–Fock's levels is off by 0.30 Å² (2.0%), but that is too few to judge."], "members": [{"member": "Mo(vtms)(CO)4", "note": "Mo(vtms)(CO)4 keeps 1 imaginary mode, of up to 189i cm⁻¹, which pushing the atoms that way didn't remove.", "BEB on Hartree–Fock's levels": 31.3, "BEB on G₀W₀'s levels": 36.7}, {"member": "W(vtms)(CO)4", "note": "W(vtms)(CO)4 has 1 further W–H contact at a bonding distance (2.14 Å).", "BEB on Hartree–Fock's levels": 31.5, "BEB on G₀W₀'s levels": 36.9}, {"member": "Ru(vtms)(CO)4", "BEB on Hartree–Fock's levels": 30.9, "BEB on G₀W₀'s levels": 36.4}], "agreement": {"BEB on G₀W₀'s levels against BEB on Hartree–Fock's levels": {"on_each_member's_sign": {"agree": 3, "disagree": 0}, "on_each_pair's_order": {"agree": 3, "disagree": 0}, "mean_difference": 5.43, "mean_absolute_difference_as_percent_of_the_mean_size": 17.4, "mean_absolute_difference_in_changes_between_members_as_percent_of_their_mean_size": 16.7}}}, {"quantity": "the mean static electronic polarisability, in Å³", "methods_and_checks": ["ωB97M-V without its VV10 term, in PySCF, with all electrons in x2c-TZVPPall and diffuse functions. The polarisability is the electronic part alone, from the dipole in small static fields. The check that follows covers only the members that are marked as within it. On 16 measured polarisabilities (of hydrides, halides, three metallocenes and OsO4), ωB97M-V is off by a mean of 0.31 Å³ (3.6%), which passes the limit of 6% that was set beforehand, as do its trends."], "members": [{"member": "Mo(vtms)(CO)4", "note": "Mo(vtms)(CO)4 keeps 1 imaginary mode, of up to 189i cm⁻¹, which pushing the atoms that way didn't remove.", "ωB97M-V": 28.7}, {"member": "W(vtms)(CO)4", "note": "W(vtms)(CO)4 has 1 further W–H contact at a bonding distance (2.14 Å).", "ωB97M-V": 29.2}, {"member": "Ru(vtms)(CO)4", "ωB97M-V": 27.0}]}]}